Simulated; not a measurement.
{"formula": "Ga2GeO5", "space_group": "Cmcm", "property": "point defect", "of": {"defect": "Sb on Ge's site"}, "method": {"name": "r²SCAN supercell at one k-point, searched from several starting structures in PBEsol, relaxed in VASP, given its energies by single points in our DFT code, corrected for its size, and set against HSE06's band edges", "program": "VASP 6.6.1 for the supercells' structures, with our DFT code for their energies, our DFT code for the band edges and the permittivity, and pydefect 0.10.1 for the correction", "known_error": "Twenty donors' levels were 0.15 eV from measured ones on average, but the seven deeper than 0.1 eV were 0.4 off and the worst 1.4; formation energies were 0.5 eV off for Schottky and Frenkel pairs, nearly all in halides, and a like calculation of neutral oxygen vacancies was 0.8 eV off. All those tests but the oxygen vacancies' had VASP's energies for the supercells, and not our DFT code's. The cells weren't relaxed again in our DFT code, which would usually change the energies only slightly."}, "notes": ["Charges from +1 to −1 were calculated, in a supercell of 80 atoms whose images lie 9.6 Å apart. There, at one mean-value k-point, away from Γ, VASP relaxed eleven defect structures with PBEsol, and then, with r²SCAN, the best at each charge that the defect held. A relaxation stops, often at its first step in the second functional, once it is predicted to gain under 4 meV more in the first or 8 meV in the second, and that gain is counted. One that runs out of steps may have up to 50 meV left. The size correction (after Kumagai and Oba) uses a static permittivity of 10 to 36 by axis.", "The remaining notes are on the crystal's structure and ground state.", "The gap in r²SCAN is typically 20 to 30% too narrow, by our tests."], "caution": "Some of these results are doubtful; see the notes after them.", "structure": {"cell": {"a": 3.65, "b": 9.767, "c": 9.594}, "sites": [["Ga", "8f", 0, 0.133, 0.0678], ["Ge", "4c", 0, 0.8149, 0.25], ["O", "4c", 0, 0.2566, 0.25], ["O", "8f", 0, 0.0549, 0.6157], ["O", "8f", 0, 0.3112, 0.589]], "relaxed_in": "r²SCAN", "starting_structure": "a calculated one from the Alexandria database"}, "values": {"host_band_gap_eV": 4.55, "stable_charges": [1, -1], "further_charges_may_be_stable": true, "transition_levels": [{"charges": "+1/-1", "above_valence_band_eV": 4.25, "below_conduction_band_eV": 0.29}], "formation_energy_with_fermi_level_at_valence_band_top_eV": {"+1": -2.61, "-1": 5.89}, "formation_energy_with_fermi_level_in_mid_gap_eV": -0.34, "growth_for_these_energies": {"favours_the_defect": "most", "chemical_potentials_from_elements_at_0_K_eV": {"Sb": -0.47, "Ge": -1.38}, "in_equilibrium_with": ["the phases into which the crystal would decompose, in its place", "solid Ga₂O₃ from the Materials Project", "solid GeO₂ from the Materials Project", "solid Ga₄Sb₂O₉ (structure by analogy)", "solid GaSbO₄ from OQMD"]}}, "ground_state": {"method": "r²SCAN", "program": "our DFT code", "energy_above_hull_meV_per_atom": 56, "magnetic_order": "none"}, "notes_on_the_results": {"notes": ["Aligned by the mean electrostatic potential, HSE06's valence-band top lies 0.78 eV below r²SCAN's, and its conduction-band bottom 0.33 eV above r²SCAN's, whose gap is 3.44 eV with the supercell's settings. Unless it is said below, a deep level stays put while those edges move, so its depth changes by that edge's shift.", "The formation energies and levels are from single points in our DFT code with r²SCAN, at the same k-point, on the structures that VASP relaxed: the perfect cell's and the defect's at charges of +1, 0 and −1, and also as the trapped electron distorts it. The elements' energies are our DFT code's too, as the chemical potentials are. The structures, the spins, the orbitals that decide which states count and the relaxation that follows a capture are VASP's. So are r²SCAN's own gap and band edges above.", "The level (+1/−1) takes more than one electron at once, but there the charge 0 lies 0.07 eV higher with its electron self-trapped (and its self-interaction taken out), so near that a negative U isn't shown.", "At a charge of +1, it has 6 O at 1.90 to 2.02 Å, where Ge had 6 O at 1.81 to 1.98 Å. At a charge of −1, it has 5 O at 1.98 to 2.30 Å, where Ge had 6 O at 1.81 to 1.98 Å (of which 1 O is now 2.50 Å away), and lies 0.4 Å off the site.", "These energies put the crystal 56 meV per atom above its competing phases of other formulas, so it is taken as level with them, which narrows the chemical potentials' range or fixes them.", "The following capture's numbers are only for information, and aren't settled, since one of its two states is never stable. At a charge of 0 the defect can capture a hole from the valence-band top, which frees 4.32 eV. The atoms then move, by 3.6 amu^½ Å in mass-weighted distance, and give 2.04 eV to phonons, so the emission peaks at 2.28 eV. Of that relaxation, 0.46 eV is the correction for the cell's size, mostly for the ions' polarisation beyond it. The motion and its forces are only those within the cell. By the forces that set off that motion, the phonons' mean energy is 56 meV, and so the Huang–Rhys factor is 37. That makes the band 0.79 eV wide at half its height in the cold, and 0.89 eV at 300 K. The two states' parabolas cross 0.64 eV up, which is the classical barrier to capture without light. Any error in HSE06's gap passes into these energies. This capture is at the level (+1/0), 4.32 eV above the valence-band top and 0.23 eV below the conduction-band bottom. That isn't among the levels above, since the state at a charge of 0 misses being stable by 0.07 eV where it comes nearest. In that state the electron traps itself. 32% of its orbital is on one Sb, with 53% in all on five O nearby. The Sb's 6 bonds to O, of 1.90 to 2.02 Å, lengthen by between 0.06 and 0.24 Å. The Sb moves 0.20 Å relative to those neighbours.", "With the Fermi level at the valence-band top, the formation energy is 1.71 eV at a charge of 0. By these runs that charge is never stable.", "O₂ is taken as no richer than at 1000 K and 1 bar, and all else is at 0 K. With the Fermi level less than 2.61 eV above the valence-band top its energy is below zero, so it would form until it had pushed the Fermi level back. No growth is in equilibrium with so unstable a crystal. Its own atoms' chemical potentials are on average 0.06 eV higher than those that are used, and one element's may be many times that, which would shift the formation energies, but not the levels.", "Only the nearest neighbours are listed, so longer bonds may be left out. HSE06 often makes so wide a gap too narrow, by a few tenths of an eV or, in the widest, by over 2 eV, so levels may lie further from one edge or both than is given, and one just inside the true gap may be missed. The edges' error also passes into the formation energies of charged states, and of those with a shallow or localised carrier."]}, "run_times": {"this_property": ["Our DFT code, r²SCAN single point (16 atoms, 81 k-points): 7 s on 4 vCPUs (AMD EPYC).", "Our DFT code, HSE06 single point with band energies (16 atoms, 30 k-points, bands at 3 k-points): 43 s on 16 vCPUs (AMD EPYC).", "Our DFT code, r²SCAN single point with band energies (16 atoms, 108 k-points, bands at 4 k-points): 9 s on 4 vCPUs (AMD EPYC).", "Our DFT code, r²SCAN DFPT Γ-point phonons, permittivity and Born charges with their ground state (16 atoms, 81 k-points, further k-points of its own for the field's response): 37 s on 16 vCPUs (AMD EPYC).", "pydefect, finite-size charge corrections, 17 runs: 3 to 5 s each on 4 vCPUs (AMD EPYC), summing to 62 s.", "Our DFT code, r²SCAN single point, 5 runs (80 atoms, 1 k-point): from 18 s to 81 s (charged cell) on 4 vCPUs (Intel Xeon), summing to 4.3 min.", "Our DFT code, r²SCAN single point with band energies (16 atoms, 108 k-points, bands at 15 k-points): 30 s on 4 vCPUs (Intel Xeon).", "Its runs, timed or not, include those on the perfect crystal, and any on an element, but not those behind its hull of competing phases."]}}